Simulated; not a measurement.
{"series": "cyclo[CH2CHCHCHCHCHCHCH]*, on the clean faces of conductors", "what_changes": "the face", "about": "These values are gathered from the members' own records, and the series may have further members that aren't given here. A pair of members is compared in the methods that have both. The methods disagree on it if two put it in opposite orders, each by more than any stated margin, and it's otherwise too close to tell if one is within that margin. Signs are counted likewise. A percentage is null where the mean size is within the margin. Agreement between methods doesn't show that they're right.", "quantities": [{"quantity": "the energy of 8 CH4(g) → cyclo[CH2CHCHCHCHCHCHCH]* + 11.5 H2(g), in eV", "methods_and_checks": ["Plane-wave PAW DFT. rev-vdW-DF2 made the structures and vibrations, from starts that learned potentials proposed, and r²SCAN+rVV10, optB88-vdW and RPBE are single points on those structures. optB88-vdW is close kin to rev-vdW-DF2, so their agreement shows little, and RPBE has no dispersion, so it binds large fragments too weakly. A star marks what is adsorbed. Each fragment is alone in its cell on a clean face, where a film that grows is crowded and rough. Energies are electronic, with no zero-point energy unless they say so. Against 9 binding energies of H, O and small molecules on Ru, Rh and Ir, derived from measurements, the mean absolute error was 0.33 eV (29% of the mean size) in rev-vdW-DF2, 0.49 (43%) in r²SCAN+rVV10, 0.33 (29%) in optB88-vdW and 0.29 (25%) in RPBE. In rev-vdW-DF2, all of them were too strong. RPBE's error is mostly that of NH₃ and two alkanes, which it binds too weakly or not at all. In rev-vdW-DF2, 7 differences between them of over 0.2 eV (0.61 on average) were 25% off, and 100% had the right sign. So rev-vdW-DF2 missed our pass mark (0.2 eV and 25%, with differences under 50% off and 85% right in sign). Trends between faces are barely tested. No measured case had a halogen, a precursor or a large ligand, or was on Mo or a compound."], "members": [{"member": "Cu(111)", "rev-vdW-DF2": 8.68, "r²SCAN+rVV10": 9.29, "optB88-vdW": 8.64, "RPBE": 11.59}, {"member": "PtSi(011)", "rev-vdW-DF2": 7.57, "r²SCAN+rVV10": 8.39, "optB88-vdW": 7.5, "RPBE": 10.08}, {"member": "Rh(100)", "rev-vdW-DF2": 5.76, "r²SCAN+rVV10": 6.38, "optB88-vdW": 5.82, "RPBE": 8.87}, {"member": "η₂-CuAl(001)", "rev-vdW-DF2": 7.98, "r²SCAN+rVV10": 9.13, "optB88-vdW": 7.76, "RPBE": 10.35}, {"member": "θ-CuAl₂(001)", "rev-vdW-DF2": 8.03, "r²SCAN+rVV10": 9.2, "optB88-vdW": 7.85, "RPBE": 10.29}], "agreement": {"margin": 0.05, "all methods but RPBE": {"on_each_member's_sign": {"agree": 5, "disagree": 0}, "on_each_pair's_order": {"agree": 9, "disagree": 0, "too_close_to_tell": 1}}, "all methods": {"on_each_member's_sign": {"agree": 5, "disagree": 0}, "on_each_pair's_order": {"agree": 9, "disagree": 1}}, "r²SCAN+rVV10 against rev-vdW-DF2": {"on_each_member's_sign": {"agree": 5, "disagree": 0}, "on_each_pair's_order": {"agree": 9, "disagree": 0, "too_close_to_tell": 1}, "mean_difference": 0.874, "mean_absolute_difference_as_percent_of_the_mean_size": 11.5, "mean_absolute_difference_in_changes_between_members_as_percent_of_their_mean_size": 26.2}, "optB88-vdW against rev-vdW-DF2": {"on_each_member's_sign": {"agree": 5, "disagree": 0}, "on_each_pair's_order": {"agree": 9, "disagree": 0, "too_close_to_tell": 1}, "mean_difference": -0.09, "mean_absolute_difference_as_percent_of_the_mean_size": 1.5, "mean_absolute_difference_in_changes_between_members_as_percent_of_their_mean_size": 11.1}, "RPBE against rev-vdW-DF2": {"on_each_member's_sign": {"agree": 5, "disagree": 0}, "on_each_pair's_order": {"agree": 9, "disagree": 0, "too_close_to_tell": 1}, "mean_difference": 2.63, "mean_absolute_difference_as_percent_of_the_mean_size": 34.6, "mean_absolute_difference_in_changes_between_members_as_percent_of_their_mean_size": 35.6}}}]}